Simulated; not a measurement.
{"formula": "PdGaCrO6", "space_group": "P4_2nm", "property": "effective masses", "method": {"name": "r²SCAN without spin–orbit coupling or phonons, as the bare bands' conductivity masses, averaged over each edge's carriers at 300 K", "program": "The DFT code and BoltzTraP2 26.3.1", "known_error": "We have no test on magnets, whose masses depend strongly on the functional."}, "notes": ["A carrier's mass is the harmonic mean over directions.", "The distance to the next band is the least at one k-point, among the states within 0.1 eV of the edge.", "The moments are held in their order, which a real crystal may have lost at 300 K. Another order, even of nearly the same energy, can halve or double a heavy mass.", "Values are capped at 50 mₑ. A heavier mass is only rough, and the interpolation's noise can make it far too light.", "The remaining notes are on the crystal's structure and ground state.", "r²SCAN can choose the wrong magnetic order, or give one to a crystal that really has none."], "caution": "Some of these results are doubtful; see the notes after them.", "structure": {"cell": {"a": 4.47, "c": 8.937}, "sites": [["Pd", "2a", 0, 0, 0], ["Ga", "2a", 0, 0, 0.3323], ["Cr", "2a", 0, 0, 0.665], ["O", "4c", 0.1887, 0.1887, 0.5045], ["O", "4c", 0.1906, 0.1906, 0.8234], ["O", "4c", 0.2038, 0.2038, 0.1689]], "relaxed_in": "r²SCAN", "starting_structure": "a calculated one from the Alexandria database"}, "values": {"electron_mass_mₑ": 0.9, "electron_masses_by_direction_mₑ": {"in the ab plane": 0.62, "along c": 9.0}, "electron_density_of_states_mass_mₑ": 1.5, "effective_density_of_conduction_states_at_300_K_per_cm3": 4.8e+19, "conduction_bottom_at": "M", "distance_to_the_next_conduction_band_of_its_spin_eV": 0.78, "hole_mass_mₑ": 1.4, "hole_masses_by_direction_mₑ": {"in the ab plane": 0.91, "along c": "over 50"}, "hole_density_of_states_mass_mₑ": 3.3, "effective_density_of_valence_states_at_300_K_per_cm3": 1.5e+20, "valence_top_at": "A", "distance_to_the_next_valence_band_of_its_spin_eV": 0.12}, "ground_state": {"method": "r²SCAN", "program": "dft", "energy_above_hull_meV_per_atom": 70, "magnetic_order": "antiferromagnetic"}, "notes_on_the_results": {"notes": ["The valence band comes within 0.02 eV of its top at M too.", "Holes, whose edge lies at A: 0.91 mₑ in the ab plane and 150 along c, with a harmonic mean of 1.36. Their band comes within 0.02 eV of that edge at M, where the gap counts as direct. Their density-of-states mass, with all bands and valleys, is 3.33 mₑ. At the edge's own wavevector, the next band of its spin lies 0.21 eV lower. Among the states within 0.1 eV of the edge, that vertical distance falls to about 0.12 eV.", "The gap of these bands, 0.12 eV, is well under HSE06's, 0.95, but HSE06 can overstate the gaps of such compounds, so either may be the nearer.", "The real crystal may be a metal, without these band edges.", "The remaining notes are on the crystal's structure and ground state.", "Without a U, the gap in r²SCAN of a compound with moments on an open d shell can be several times too narrow."]}, "run_times": {"this_property": ["r²SCAN single point with band energies, 6 runs (18 atoms, 216 k-points, spin-polarised): from 34 s (bands at 64 k-points) to 58 s (bands at 320 k-points) on 16 vCPUs (AMD EPYC), summing to 4.7 min.", "BoltzTraP2, band interpolation and Boltzmann transport (18 atoms, 8 bands, 623 irreducible k-points): 30 s on 4 vCPUs (AMD EPYC).", "Together these used 78 vCPU-minutes."]}}